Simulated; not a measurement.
{"material": "Mo₀.₇₅W₀.₂₅S₂ on MoSe₂", "family": "stacked monolayers of transition-metal dichalcogenides", "design": {"first": "MoSe2", "second": "Mo0.75W0.25S2"}, "what": "The band offsets of one monolayer on another. The barrier for an electron is the second sheet's conduction edge less the first's, and for a hole the first's valence edge less the second's. Where a sheet's two faces are of different elements, the one named last faces the other sheet. A polar sheet's free structure may be given either way up. No sheet's stability was tested. Structures are Cartesian, in Å.", "method": "Each free sheet is relaxed in r²SCAN+rVV10 within its structure type, after a rough relaxation in PBEsol. Its band edges against the vacuum are HSE06's, with r²SCAN's shift by spin–orbit coupling. A slightly strained common cell, relaxed in r²SCAN+rVV10, adds the dipole that joining makes. It stands for a twisted or incommensurate stack, on which the spacing and binding depend. The sheets' mixing of states and screening of each other are left out, as are excitons, and an alloy is one ordered cell. All is in VASP, without spin polarisation.", "check_against_measurements": {"summary": "Five measured barriers for electrons, all between dichalcogenides of Mo, W or Pt, were missed by 0.07 eV on average, and the difference between two that share a sheet by 0.13 eV, against 0.29 for predicting no change. Three are differences of excitons' energies that neglect their binding, so are probably too small (Baranowski 2017, Catanzaro 2023, Zhao 2024), one is converted from a valence offset (Li 2021, with Goryca 2019's gaps), and the only one from tunnelling spectra was missed by 0.26 eV (Zhang 2025). No polar sheet, no sheet of Zr, Hf or Pd, and no gap or binding energy was checked.", "properties": {"barrier for electrons": {"bar": "missed, with only five measured junctions and four independent changes, where it asks for six of each (their error in a change was 0.13 eV, against 0.29 for predicting none)", "least_change_taken_as_resolved": "0.3 eV"}}, "failed": {"barrier for holes": "an error in a change of 1.12 eV, against a bar of 0.35 and 1.07 for predicting no change, mostly through three doubtful measurements among nine"}}, "caution": "Some of these results are doubtful; see the notes after them.", "first": {"name": "MoSe2", "formula": "MoSe2", "structure_type": "trigonal prisms, like MoS₂", "edges_against_the_facing_vacuum_eV": {"r2SCAN": {"valence": -5.551, "conduction": -3.987}, "HSE06": {"valence": -5.744, "conduction": -3.84}, "HSE06_with_spin_orbit_shift": {"valence": -5.643, "conduction": -3.849}}, "edges_in_this_cell's_zone": ["K", "K"], "gap_eV": 1.795, "least_direct_gap_eV": 1.795, "vacuum_rise_from_far_to_facing_side_eV": 0.0, "before_relaxing": {"symbols": ["Se", "Mo", "Se"], "cell": [[3.3536, 0.0, 0.0], [-1.6768, 2.904303, 0.0], [0.0, 0.0, 17.349461]], "positions": [[-0.0, 1.936202, 7.0], [0.0, 0.0, 8.674731], [-0.0, 1.936202, 10.349461]]}, "relaxed": {"symbols": ["Se", "Mo", "Se"], "cell": [[3.307754, 0.0, 0.0], [-1.653877, 2.864599, 0.0], [0.0, 0.0, 17.318361]], "positions": [[-0.0, 1.909733, 7.0], [-0.0, 0.0, 8.65918], [-0.0, 1.909733, 10.318361]]}}, "second": {"name": "Mo0.75W0.25S2", "formula": "Mo3WS8", "structure_type": "trigonal prisms, with the metals ordered in a 2×2 cell", "edges_against_the_facing_vacuum_eV": {"r2SCAN": {"valence": -6.063, "conduction": -4.268}, "HSE06": {"valence": -6.303, "conduction": -4.122}, "HSE06_with_spin_orbit_shift": {"valence": -6.196, "conduction": -4.132}}, "edges_in_this_cell's_zone": ["K", "K"], "gap_eV": 2.064, "least_direct_gap_eV": 2.064, "vacuum_rise_from_far_to_facing_side_eV": 0.0, "before_relaxing": {"symbols": ["S", "Mo", "S", "S", "Mo", "S", "S", "Mo", "S", "S", "W", "S"], "cell": [[6.3142, 0.0, 0.0], [-3.1571, 5.468258, 0.0], [0.0, 0.0, 17.153204]], "positions": [[-0.0, 1.822753, 7.0], [0.0, 0.0, 8.576602], [-0.0, 1.822753, 10.153204], [-1.57855, 4.556881, 7.0], [-1.57855, 2.734129, 8.576602], [-1.57855, 4.556881, 10.153204], [3.1571, 1.822753, 7.0], [3.1571, 0.0, 8.576602], [3.1571, 1.822753, 10.153204], [1.57855, 4.556881, 7.0], [1.57855, 2.734129, 8.576602], [1.57855, 4.556881, 10.153204]]}, "relaxed": {"symbols": ["S", "Mo", "S", "S", "Mo", "S", "S", "Mo", "S", "S", "W", "S"], "cell": [[6.349669, 0.0, 0.0], [-3.174834, 5.498974, 0.0], [0.0, 0.0, 17.115936]], "positions": [[0.002438, 1.834399, 7.001207], [-3.170105, 5.496244, 8.557968], [0.002438, 1.834399, 10.114729], [-1.587417, 4.582479, 7.0], [-1.587417, 2.754948, 8.557968], [-1.587417, 4.582479, 10.115936], [3.172396, 1.834399, 7.001207], [-0.00473, 5.496244, 8.557968], [3.172396, 1.834399, 10.114729], [1.587417, 4.579663, 7.001207], [1.587417, 2.749487, 8.557968], [1.587417, 4.579663, 10.114729]]}}, "alignment": "type II, with electrons in Mo₀.₇₅W₀.₂₅S₂ and holes in MoSe₂, 1.52 eV apart", "barriers_from_first_into_second_eV": {"electron": -0.271, "hole": 0.541}, "stack": {"principal_strains": [[0.0079, 0.0079], [-0.0077, -0.0077]], "spacing_A": 3.446, "rigid_binding_meV_per_A2": 17.53, "rise_of_second_sheet_by_the_dipole_eV": 0.012, "before_relaxing": {"symbols": ["Se", "Mo", "Se", "Se", "Mo", "Se", "Se", "Mo", "Se", "Se", "Mo", "Se", "Se", "Mo", "Se", "Se", "Mo", "Se", "Se", "Mo", "Se", "Se", "Mo", "Se", "Se", "Mo", "Se", "Se", "Mo", "Se", "Se", "Mo", "Se", "Se", "Mo", "Se", "Se", "Mo", "Se", "Se", "Mo", "Se", "Se", "Mo", "Se", "Se", "Mo", "Se", "Se", "Mo", "Se", "Se", "Mo", "Se", "Se", "Mo", "Se", "Se", "Mo", "Se", "Se", "Mo", "Se", "Se", "Mo", "Se", "Se", "Mo", "Se", "Se", "Mo", "Se", "Se", "Mo", "Se", "S", "Mo", "S", "S", "Mo", "S", "S", "Mo", "S", "S", "W", "S", "S", "Mo", "S", "S", "Mo", "S", "S", "Mo", "S", "S", "W", "S", "S", "Mo", "S", "S", "Mo", "S", "S", "Mo", "S", "S", "W", "S", "S", "Mo", "S", "S", "Mo", "S", "S", "Mo", "S", "S", "W", "S", "S", "Mo", "S", "S", "Mo", "S", "S", "Mo", "S", "S", "W", "S", "S", "Mo", "S", "S", "Mo", "S", "S", "Mo", "S", "S", "W", "S", "S", "Mo", "S", "S", "Mo", "S", "S", "Mo", "S", "S", "W", "S"], "cell": [[16.669718, 0.0, 0.0], [-8.334859, 14.436398, 0.0], [0.0, 0.0, 23.773297]], "positions": [[-0.0, 1.924853, 7.0], [0.0, 0.0, 8.65918], [-0.0, 1.924853, 10.318361], [-1.666972, 4.812133, 7.0], [-1.666972, 2.88728, 8.65918], [-1.666972, 4.812133, 10.318361], [-3.333944, 7.699413, 7.0], [-3.333944, 5.774559, 8.65918], [-3.333944, 7.699413, 10.318361], [-5.000915, 10.586692, 7.0], [-5.000915, 8.661839, 8.65918], [-5.000915, 10.586692, 10.318361], [-6.667887, 13.473972, 7.0], [-6.667887, 11.549119, 8.65918], [-6.667887, 13.473972, 10.318361], [3.333944, 1.924853, 7.0], [3.333944, 0.0, 8.65918], [3.333944, 1.924853, 10.318361], [1.666972, 4.812133, 7.0], [1.666972, 2.88728, 8.65918], [1.666972, 4.812133, 10.318361], [-0.0, 7.699413, 7.0], [-0.0, 5.774559, 8.65918], [-0.0, 7.699413, 10.318361], [-1.666972, 10.586692, 7.0], [-1.666972, 8.661839, 8.65918], [-1.666972, 10.586692, 10.318361], [-3.333944, 13.473972, 7.0], [-3.333944, 11.549119, 8.65918], [-3.333944, 13.473972, 10.318361], [6.667887, 1.924853, 7.0], [6.667887, 0.0, 8.65918], [6.667887, 1.924853, 10.318361], [5.000915, 4.812133, 7.0], [5.000915, 2.88728, 8.65918], [5.000915, 4.812133, 10.318361], [3.333944, 7.699413, 7.0], [3.333944, 5.774559, 8.65918], [3.333944, 7.699413, 10.318361], [1.666972, 10.586692, 7.0], [1.666972, 8.661839, 8.65918], [1.666972, 10.586692, 10.318361], [-0.0, 13.473972, 7.0], [-0.0, 11.549119, 8.65918], [-0.0, 13.473972, 10.318361], [10.001831, 1.924853, 7.0], [10.001831, 0.0, 8.65918], [10.001831, 1.924853, 10.318361], [8.334859, 4.812133, 7.0], [8.334859, 2.88728, 8.65918], [8.334859, 4.812133, 10.318361], [6.667887, 7.699413, 7.0], [6.667887, 5.774559, 8.65918], [6.667887, 7.699413, 10.318361], [5.000915, 10.586692, 7.0], [5.000915, 8.661839, 8.65918], [5.000915, 10.586692, 10.318361], [3.333944, 13.473972, 7.0], [3.333944, 11.549119, 8.65918], [3.333944, 13.473972, 10.318361], [13.335774, 1.924853, 7.0], [13.335774, 0.0, 8.65918], [13.335774, 1.924853, 10.318361], [11.668803, 4.812133, 7.0], [11.668803, 2.88728, 8.65918], [11.668803, 4.812133, 10.318361], [10.001831, 7.699413, 7.0], [10.001831, 5.774559, 8.65918], [10.001831, 7.699413, 10.318361], [8.334859, 10.586692, 7.0], [8.334859, 8.661839, 8.65918], [8.334859, 10.586692, 10.318361], [6.667887, 13.473972, 7.0], [6.667887, 11.549119, 8.65918], [6.667887, 13.473972, 10.318361], [9.237463, 6.700224, 16.77209], [11.0227, 2.236438, 15.215329], [9.237463, 6.700224, 13.658568], [9.835553, 3.607237, 16.773297], [10.429127, 5.320736, 15.215329], [9.835553, 3.607237, 13.657361], [6.2653, 7.729811, 16.77209], [8.054834, 3.264537, 15.215329], [6.2653, 7.729811, 13.658568], [6.859733, 4.641048, 16.77209], [7.454165, 6.357028, 15.215329], [6.859733, 4.641048, 13.658568], [10.428157, 0.513196, 16.77209], [3.878535, 10.485809, 15.215329], [10.428157, 0.513196, 13.658568], [2.691388, 11.856607, 16.773297], [3.284962, 13.570107, 15.215329], [2.691388, 11.856607, 13.657361], [7.455994, 1.542783, 16.77209], [0.910669, 11.513907, 15.215329], [7.455994, 1.542783, 13.658568], [-0.284432, 12.890419, 16.77209], [8.644859, 0.17, 15.215329], [-0.284432, 12.890419, 13.658568], [3.283992, 8.762566, 16.77209], [5.069229, 4.298781, 15.215329], [3.283992, 8.762566, 13.658568], [3.882082, 5.66958, 16.773297], [4.475656, 7.383079, 15.215329], [3.882082, 5.66958, 13.657361], [0.311829, 9.792154, 16.77209], [2.101363, 5.32688, 15.215329], [0.311829, 9.792154, 13.658568], [0.906262, 6.703391, 16.77209], [1.500695, 8.41937, 15.215329], [0.906262, 6.703391, 13.658568], [4.474687, 2.575538, 16.77209], [-2.074936, 12.548151, 15.215329], [4.474687, 2.575538, 13.658568], [-3.262083, 13.91895, 16.773297], [5.66635, 1.196051, 15.215329], [-3.262083, 13.91895, 13.657361], [1.502523, 3.605126, 16.77209], [-5.042802, 13.57625, 15.215329], [1.502523, 3.605126, 13.658568], [2.096956, 0.516363, 16.77209], [2.691389, 2.232342, 15.215329], [2.096956, 0.516363, 13.658568], [-2.669478, 10.824909, 16.77209], [-0.884241, 6.361123, 15.215329], [-2.669478, 10.824909, 13.658568], [-2.071388, 7.731922, 16.773297], [-1.477815, 9.445421, 15.215329], [-2.071388, 7.731922, 13.657361], [-5.641641, 11.854496, 16.77209], [-3.852107, 7.389222, 15.215329], [-5.641641, 11.854496, 13.658568], [11.622509, 8.765734, 16.77209], [-4.452776, 10.481713, 15.215329], [11.622509, 8.765734, 13.658568], [-1.478784, 4.637881, 16.77209], [16.976171, 0.174096, 15.215329], [-1.478784, 4.637881, 13.658568], [15.789024, 1.544894, 16.773297], [-0.287121, 3.258394, 15.215329], [15.789024, 1.544894, 13.657361], [12.218771, 5.667468, 16.77209], [14.008305, 1.202195, 15.215329], [12.218771, 5.667468, 13.658568], [12.813204, 2.578706, 16.77209], [13.407636, 4.294685, 15.215329], [12.813204, 2.578706, 13.658568], [8.046769, 12.887251, 16.77209], [9.832006, 8.423466, 15.215329], [8.046769, 12.887251, 13.658568], [8.644859, 9.794265, 16.773297], [9.238432, 11.507764, 15.215329], [8.644859, 9.794265, 13.657361], [5.074606, 13.916839, 16.77209], [6.86414, 9.451565, 15.215329], [5.074606, 13.916839, 13.658568], [5.669039, 10.828076, 16.77209], [6.263471, 12.544055, 15.215329], [5.669039, 10.828076, 13.658568]]}, "relaxed": {"symbols": ["Se", "Mo", "Se", "Se", "Mo", "Se", "Se", "Mo", "Se", "Se", "Mo", "Se", "Se", "Mo", "Se", "Se", "Mo", "Se", "Se", "Mo", "Se", "Se", "Mo", "Se", "Se", "Mo", "Se", "Se", "Mo", "Se", "Se", "Mo", "Se", "Se", "Mo", "Se", "Se", "Mo", "Se", "Se", "Mo", "Se", "Se", "Mo", "Se", "Se", "Mo", "Se", "Se", "Mo", "Se", "Se", "Mo", "Se", "Se", "Mo", "Se", "Se", "Mo", "Se", "Se", "Mo", "Se", "Se", "Mo", "Se", "Se", "Mo", "Se", "Se", "Mo", "Se", "Se", "Mo", "Se", "S", "Mo", "S", "S", "Mo", "S", "S", "Mo", "S", "S", "W", "S", "S", "Mo", "S", "S", "Mo", "S", "S", "Mo", "S", "S", "W", "S", "S", "Mo", "S", "S", "Mo", "S", "S", "Mo", "S", "S", "W", "S", "S", "Mo", "S", "S", "Mo", "S", "S", "Mo", "S", "S", "W", "S", "S", "Mo", "S", "S", "Mo", "S", "S", "Mo", "S", "S", "W", "S", "S", "Mo", "S", "S", "Mo", "S", "S", "Mo", "S", "S", "W", "S", "S", "Mo", "S", "S", "Mo", "S", "S", "Mo", "S", "S", "W", "S"], "cell": [[16.669718, 0.0, 0.0], [-8.334859, 14.436398, 0.0], [0.0, 0.0, 23.880663]], "positions": [[-0.00014, 1.924808, 7.000317], [0.00018, -0.0002, 8.652256], [0.00388, 1.926992, 10.301322], [-1.666973, 4.81211, 7.0], [-1.66644, 2.886879, 8.650528], [-1.668603, 4.81359, 10.295168], [-3.333858, 7.699267, 7.000336], [13.334556, 5.774713, 8.650527], [-3.337173, 7.699668, 10.303954], [-5.000891, 10.586875, 7.000381], [-5.000989, 8.662018, 8.650364], [-4.999711, 10.584581, 10.304632], [-6.667922, 13.47404, 7.000492], [-6.667426, 11.549488, 8.65156], [-6.668036, 13.472712, 10.304441], [3.333841, 1.924732, 7.000367], [3.333096, -0.000169, 8.651351], [3.33246, 1.924955, 10.304086], [1.666853, 4.812256, 7.000313], [1.66724, 2.888045, 8.650773], [1.668299, 4.814413, 10.303519], [7.7e-05, 7.699421, 7.000481], [0.000363, 5.775505, 8.651046], [-0.001841, 7.700769, 10.304035], [-1.666879, 10.586672, 7.0003], [-1.667194, 8.66147, 8.651462], [-1.664365, 10.585997, 10.301911], [-3.333913, 13.474036, 7.000064], [-3.333496, 11.547955, 8.650516], [-3.334366, 13.470405, 10.296575], [6.667993, 1.924743, 7.000246], [6.667702, 0.000428, 8.650429], [6.663491, 1.926719, 10.300423], [5.001054, 4.812144, 7.000353], [5.000038, 2.887224, 8.650585], [5.001203, 4.810713, 10.304628], [3.333971, 7.699605, 7.000359], [3.334475, 5.774196, 8.65062], [3.334313, 7.695123, 10.302228], [1.666809, 10.586627, 7.000477], [1.666868, 8.661798, 8.652319], [1.668078, 10.58714, 10.304462], [-0.000151, 13.473992, 7.000147], [0.000582, 11.549208, 8.651367], [0.002352, 13.477836, 10.298417], [10.00183, 1.925044, 7.000451], [10.002575, 0.000841, 8.650564], [10.001702, 1.924623, 10.30429], [8.334866, 4.812069, 7.000513], [8.334842, 2.887584, 8.652112], [8.335931, 4.812811, 10.304541], [6.667869, 7.699454, 7.000051], [6.668392, 5.773676, 8.651116], [6.671029, 7.699146, 10.296173], [5.000932, 10.586569, 7.000151], [5.00055, 8.66131, 8.650657], [4.996733, 10.585927, 10.29893], [3.333899, 13.473967, 7.000353], [3.333016, 11.549431, 8.650739], [3.333956, 13.474407, 10.305571], [13.335876, 1.924985, 7.0002], [13.335898, -0.000805, 8.650573], [13.338086, 1.921002, 10.300334], [11.668732, 4.812137, 7.000344], [11.668858, 2.886673, 8.65132], [11.667382, 4.809251, 10.301839], [10.001628, 7.699376, 7.000336], [10.001585, 5.774795, 8.651864], [10.003833, 7.702154, 10.303643], [8.334841, 10.58675, 7.000258], [8.335614, 8.662656, 8.650508], [8.333382, 10.590029, 10.300442], [6.668054, 13.473873, 7.000445], [6.667203, 11.549533, 8.651012], [6.66635, 13.474528, 10.304359], [9.238559, 6.700466, 16.87897], [11.021655, 2.236446, 15.31341], [9.236887, 6.698285, 13.747646], [9.835639, 3.607292, 16.879922], [10.429665, 5.320907, 15.313046], [9.835774, 3.608669, 13.744324], [6.264976, 7.730311, 16.879774], [8.054868, 3.264938, 15.313054], [6.261409, 7.73189, 13.755186], [6.859817, 4.640616, 16.879345], [7.453632, 6.356317, 15.313842], [6.856859, 4.639559, 13.746484], [10.429016, 0.513391, 16.879162], [3.879272, 10.486294, 15.314317], [10.429059, 0.511948, 13.746112], [2.691581, 11.856742, 16.880139], [3.285077, 13.570234, 15.313408], [2.692385, 11.856669, 13.74452], [7.454984, 1.542937, 16.879584], [0.910727, 11.512857, 15.313664], [7.45955, 1.540988, 13.750707], [-0.284792, 12.889363, 16.879251], [8.645493, 0.168805, 15.314712], [-0.28607, 12.886433, 13.752209], [3.284462, 8.762138, 16.879439], [5.069142, 4.299322, 15.313586], [3.286301, 8.765705, 13.749318], [3.881963, 5.669541, 16.879479], [4.474363, 7.383485, 15.314766], [3.880325, 5.670255, 13.74413], [0.310569, 9.792607, 16.878614], [2.100959, 5.326167, 15.313591], [0.310249, 9.7922, 13.745841], [0.906034, 6.702943, 16.87871], [1.500553, 8.419611, 15.312431], [0.907609, 6.699988, 13.746923], [4.475546, 2.5755, 16.878753], [-2.075358, 12.547809, 15.315623], [4.477852, 2.577755, 13.746819], [-3.261962, 13.919206, 16.880663], [5.667422, 1.197309, 15.314862], [-3.261605, 13.921744, 13.753471], [1.502324, 3.605553, 16.879046], [-5.043909, 13.576522, 15.313797], [1.501938, 3.603971, 13.747087], [2.096904, 0.515118, 16.879025], [2.692014, 2.232142, 15.313489], [2.096874, 0.517852, 13.746311], [-2.668624, 10.825075, 16.878907], [-0.883294, 6.361353, 15.314287], [-2.672949, 10.826911, 13.7487], [-2.070952, 7.732211, 16.880335], [-1.478007, 9.446374, 15.313106], [-2.069941, 7.733037, 13.746211], [-5.642546, 11.855731, 16.879145], [-3.851569, 7.38993, 15.313974], [-5.642966, 11.854976, 13.746548], [-5.047819, 8.764169, 16.878999], [-4.454265, 10.481735, 15.313435], [-5.046165, 8.764183, 13.744283], [-1.477767, 4.638406, 16.880015], [0.30664, 0.173521, 15.31302], [-1.476554, 4.636269, 13.756114], [-0.881155, 1.544137, 16.880343], [-0.286696, 3.257362, 15.315334], [-0.883719, 1.54347, 13.748955], [12.218199, 5.667949, 16.878813], [14.006919, 1.202211, 15.314039], [12.220576, 5.671928, 13.748427], [12.812145, 2.577488, 16.879053], [13.407546, 4.295454, 15.315258], [12.810481, 2.580378, 13.750992], [8.048132, 12.887417, 16.878603], [9.832835, 8.421854, 15.313867], [8.048956, 12.886631, 13.745636], [8.644323, 9.793954, 16.879968], [9.238465, 11.50787, 15.313332], [8.646892, 9.789701, 13.749595], [5.074452, 13.91789, 16.87877], [6.864221, 9.451561, 15.315695], [5.072656, 13.917717, 13.745155], [5.669126, 10.827186, 16.879461], [6.264612, 12.545076, 15.313594], [5.671954, 10.829437, 13.751999]]}}, "notes_on_the_results": {"warnings": ["One barrier is too near zero for this method to settle the type of alignment."]}, "run_times": ["r²SCAN+rVV10 relaxation of a free sheet in VASP, on 10×10 k-points (3 atoms): 293 s on 16 vCPUs (Intel Xeon).", "r²SCAN and HSE06 bands of a free sheet in VASP, on 18×18 k-points (3 atoms): 258 s on 16 vCPUs (Intel Xeon).", "r²SCAN bands of a free sheet with spin–orbit coupling in VASP, on 36×36 k-points (3 atoms): 449 s on 16 vCPUs (Intel Xeon).", "r²SCAN+rVV10 relaxation of a free sheet in VASP, on 5×5 k-points (12 atoms): 1,232 s on 16 vCPUs (AMD EPYC).", "r²SCAN and HSE06 bands of a free sheet in VASP, on 6×6 k-points (12 atoms): 206 s on 60 vCPUs (Intel Xeon).", "r²SCAN bands of a free sheet with spin–orbit coupling in VASP, on 6×6 k-points (12 atoms): 203 s on 60 vCPUs (Intel Xeon).", "r²SCAN+rVV10 search for the stack's spacing in VASP, on 2×2 k-points (159 atoms): 7,584 s on 60 vCPUs (AMD EPYC).", "r²SCAN+rVV10 relaxation of the stack in VASP, on 2×2 k-points (159 atoms): 10,478 s on 60 vCPUs (AMD EPYC).", "r²SCAN+rVV10 energy and dipole of the stack in VASP, on 2×2 k-points (159 atoms): 4,499 s on 60 vCPUs (AMD EPYC).", "r²SCAN+rVV10 energy and dipole of the stack's lower sheet in VASP, on 2×2 k-points (75 atoms): 6,124 s on 60 vCPUs (AMD EPYC).", "r²SCAN+rVV10 energy and dipole of the stack's upper sheet in VASP, on 2×2 k-points (84 atoms): 3,026 s on 60 vCPUs (AMD EPYC)."]}